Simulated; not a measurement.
{"formula": "NiPdSi2", "space_group": "P2_1/m", "property": "surface energy and work function", "of": {"face": "(1 0 -1)", "termination": "Si, with Si at 0.44 Å and NiPd at 0.71 Å beneath it as cut"}, "method": {"name": "r²SCAN on a slab", "program": "dft", "known_error": "In our r²SCAN tests, work functions were 0.2 eV too low on average and up to 0.7 (37 faces of 16 crystals), and five elements' mean surface energies within 21% of measurement; compounds' are untested."}, "notes": ["The slab has no spin, so any moment that Ni would take up at the face is left out.", "The surface stress is rough: in our test on one face of a metal, it went from 0.8 to 1.9 N/m with the mesh and the thickness.", "The cut breaks 14.8 Pd–Si (2.43 Å), 7.4 Ni–Pd (2.75 Å), 7.4 Ni–Si (2.43 Å) and 7.4 Si–Si (2.59 Å) bonds per nm², for the two new faces together.", "The slab is bare and stoichiometric. A learned potential (PET-OMat) chose its cut and starting positions, from which r²SCAN relaxed it. A reconstruction may have been missed, and no other thickness was tried."], "caution": "The crystal's structure or ground state is in some doubt; see the notes after the results.", "values": {"surface_energy_J_per_m2": 1.66, "work_function_eV": 5.0, "tensile_surface_stress_averaged_over_directions_N_per_m": 3.1, "outer_atoms_move_out_from_slab_middle_A": {"Si": -0.05}}, "structure": {"cell": {"a": 5.359, "b": 3.41, "c": 5.86, "beta": 90.45}, "sites": [["Ni", "2e", 0.0071, 0.25, 0.3098], ["Pd", "2e", 0.5031, 0.25, 0.1958], ["Si", "2e", 0.1587, 0.25, 0.9208], ["Si", "2e", 0.704, 0.25, 0.578]], "relaxed_in": "r²SCAN", "starting_structure": "an ordered model of a disordered alloy, made by putting other elements into a structure from the Materials Project or the Crystallography Open Database and relaxing it with the learned potential PET-OMat", "slab": {"atoms": 24, "thickness_A": 11.9, "surface_cell": {"a": 3.41, "b": 7.91, "gamma": 90.0}}}, "ground_state": {"method": "r²SCAN", "program": "dft", "energy_above_hull_meV_per_atom": 38, "magnetic_order": "none"}, "notes_on_the_results": {"notes": ["Another cut of this face gives 1.63 J/m².", "The remaining notes are on the crystal's structure and ground state.", "Another structure of this formula, one from the Materials Project in space group Pmc2_1, lies 9 meV per atom below the crystal."]}, "run_times": {"this_property": ["The learned potential PET-OMat, first guess at the structure, which DFT may not use (8 atoms): 8 s on 4 vCPUs (Intel Xeon).", "The learned potential PET-OMat, screening and relaxations of candidate slabs, 3 runs (at most 112 atoms): from 52 s (1 face) to 3.6 min (14 faces) on 16 vCPUs, summing to 5.3 min.", "r²SCAN relaxation in a fixed cell, 4 runs (cell with vacuum): from 21 s (24 atoms, 55 k-points, 4 steps) to 2.3 min (48 atoms, 42 k-points, 6 steps) on 16 vCPUs (AMD EPYC), summing to 3.7 min.", "r²SCAN single point, 7 runs: from 14 s (8 atoms, 1,904 k-points) to 2.6 min (48 atoms, 88 k-points, cell with vacuum) on 16 vCPUs (AMD EPYC), summing to 5.4 min.", "Together these used 3.9 vCPU-hours.", "These runs were for 4 cuts of its faces together."]}}